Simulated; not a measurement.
{"formula": "Pb2CrF7", "space_group": "P2_1/c", "property": "surface energy and band edges", "of": {"face": "(0 1 1)", "termination": "half a plane of F, with F at 0.13 Å beneath it as cut"}, "method": {"name": "r²SCAN+U (U = 1 eV on Cr) on a slab", "program": "dft"}, "notes": ["The cut leaves half of one plane on each side, and a face that ends in a whole plane can have very different values.", "The cut breaks 19.9 Pb–F (2.41 to 2.75 Å) bonds per nm², for the two new faces together.", "With a U, the d or f electrons at a face may have several states, and no other was sought.", "The slab is bare and stoichiometric. A learned potential (PET-OMat) chose its cut and starting positions, from which r²SCAN+U relaxed it, with its middle held.", "The values leave out spin–orbit coupling.", "The remaining notes are on the crystal's structure and ground state.", "In our tests on five chlorides and bromides, the gap in r²SCAN with a U was up to 1.5 eV too narrow. We have tested no fluoride, whose gap may be several eV too narrow.", "With spin–orbit coupling a gap in r²SCAN+U is usually too narrow, so it needn't be nearer the real one than the gap without.", "r²SCAN+U can choose the wrong magnetic order, or give one to a crystal that really has none."], "caution": "Some of these results are doubtful; see the notes after them.", "values": {"surface_energy_J_per_m2": null, "ionisation_energy_eV": null, "electron_affinity_eV": null}, "structure": {"cell": {"a": 5.47, "b": 11.262, "c": 9.47, "beta": 91.2}, "sites": [["Pb", "4e", 0.2181, 0.1896, 0.0558], ["Pb", "4e", 0.241, 0.5606, 0.1376], ["Cr", "4e", 0.3008, 0.6329, 0.7055], ["F", "4e", 0.04, 0.7403, 0.7566], ["F", "4e", 0.0862, 0.0022, 0.1964], ["F", "4e", 0.1178, 0.1125, 0.505], ["F", "4e", 0.2103, 0.674, 0.5161], ["F", "4e", 0.4029, 0.5952, 0.8948], ["F", "4e", 0.4421, 0.0352, 0.8565], ["F", "4e", 0.471, 0.2368, 0.288]], "relaxed_in": "r²SCAN+U (U = 1 eV on Cr)", "starting_structure": "a measured one from the Crystallography Open Database", "slab": {"atoms": 120, "thickness_A": 21.7, "surface_cell": {"a": 5.47, "b": 14.71, "gamma": 90.8}}}, "ground_state": {"method": "r²SCAN+U", "program": "dft", "energy_above_hull_meV_per_atom": 0, "magnetic_order": "ferromagnetic", "kind_of_order_is_decided_in_this_method": false}, "notes_on_the_results": {"notes": ["More than 3.5 Å below the face, neighbouring atoms move 0.6 Å against each other as the slab relaxes, so it may no longer be a piece of this crystal. So its figures are unreliable, and none is given as a value.", "The remaining notes are on the crystal's structure and ground state.", "The magnetic order is undecided, since the lowest states are too close to rank with confidence.", "The gap depends on the order: in r²SCAN+U and on the same k-points, another state, with opposed spins and no net moment, has a gap that is 0.18 eV wider.", "The ground state's band edges weren't searched for again with spin–orbit coupling, so its gap with that may be too wide."], "on_the_method": {"known_error": "None applies, since it gives no value."}}, "run_times": {"this_property": ["The learned potential PET-OMat, first guess at the structure, which DFT may not use (40 atoms): 11 s on 4 vCPUs (AMD EPYC).", "The learned potential PET-OMat, screening and relaxations of candidate slabs, 4 runs: from 2.8 min (at most 96 atoms, 1 face) to 17 min (at most 200 atoms, 12 faces) on 16 vCPUs (AMD EPYC), summing to 28 min.", "r²SCAN+U relaxation in a fixed cell, 7 runs (spin-polarised, cell with vacuum): from 2.0 min (80 atoms, 6 k-points, 6 steps) to 9.5 min (200 atoms, 4 k-points, 7 steps) on 16 vCPUs (Intel Xeon), summing to 34 min.", "r²SCAN+U single point, 12 runs (spin-polarised): from 19 s (40 atoms, 28 k-points) to 5.0 min (200 atoms, 4 k-points, cell with vacuum) on 16 vCPUs, summing to 21 min.", "r²SCAN+U single point with band energies, 5 runs (spin-polarised): from 18 s (40 atoms, 16 k-points, bands at 1 k-point) to 22 min (200 atoms, 4 k-points, bands at 12 k-points, cell with vacuum) on 16 vCPUs (Intel Xeon), summing to 42 min.", "HSE06 single point, 3 runs (spin-polarised): from 1.8 min (40 atoms, 8 k-points) to 17 min (120 atoms, 2 k-points, cell with vacuum) on 16 vCPUs (Intel Xeon), summing to 28 min.", "Together these used 41 vCPU-hours.", "These runs were for 4 cuts of its faces together."]}}